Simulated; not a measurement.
{"formula": "LiMn(AsO4)(CO3)", "space_group": "P2_1", "property": "relaxed structure and formation energy", "method": {"name": "r²SCAN+U (U = 1.7 eV on Mn)", "program": "dft", "known_error": "On oxides and halides with a U in our tests, it missed measured formation enthalpies by 0.03 eV per atom and volumes by 1% on average. Its competing phases and elements may have used any of our builds. Put on one zero, their energies agreed within 0.13 meV per atom in nine of ten, but about one magnetic run in fifty ended in another state."}, "notes": ["A learned potential took the relaxation's first steps, and DFT finished it. No distortion of lower symmetry was looked for, except any that an order of spins or orbitals brings, so the crystal may be unstable against one.", "The hull is built from a list of measured and predicted phases of these elements, in the same method. Most of those were relaxed by a learned potential and then loosely by DFT, which in a few left the potential's cell as it was.", "The energies of the metals with a U, and of O₂, F₂ and Cl₂, each have a shift that is fitted to measured formation enthalpies.", "A label such as O1 counts that element's sites, in the structure's order.", "In our tests on oxides, the gap in r²SCAN with a U missed measured ones by 0.5 eV on average, and was about as often too wide as too narrow.", "r²SCAN+U can choose the wrong magnetic order, or give one to a crystal that really has none."], "caution": "Some of these results are doubtful; see the notes after them.", "values": {"formation_energy_eV_per_atom": -1.67, "energy_above_hull_meV_per_atom": 50, "band_gap_eV": 2.15, "gap_is_direct": true, "least_direct_gap_eV": 2.15, "density_g_per_cm3": 3.1, "volume_Å3_per_atom": 12.71, "magnetic_order": "antiferromagnetic", "kind_of_order_is_decided_in_this_method": true, "net_moment_μB_per_formula_unit": 0.0, "dimensions_of_bonding": 3, "is_polar": true, "nearest_neighbours_Å": {"C–O": 1.22, "As–O": 1.67, "Mn–O": 1.86, "Li–O": 1.91}, "neighbours": {"Li": "5 O (4 at 1.91 to 2.15 and 1 at 2.44 Å)", "Mn": "6 O at 1.86 to 1.93 Å [MnO₆ octahedron, angles 68 to 105°]", "C": "3 O (1 at 1.22 and 2 at 1.32 Å)", "As": "4 O at 1.67 to 1.70 Å [AsO₄ tetrahedron, angles 101 to 114°]", "O1 and O7": "1 C at 1.32 Å, 1 Mn at 1.93 Å and 1 Li at 2.00 to 2.03 Å", "O2": "1 As at 1.69 Å, 1 Mn at 1.91 Å (As–O–Mn 139°) and 1 Li at 2.15 Å", "O3": "1 As at 1.68 Å, 1 Mn at 1.89 Å (As–O–Mn 136°) and 1 Li at 2.44 Å", "O4 and O6": "1 As at 1.67 to 1.70 Å and 1 Mn at 1.86 to 1.88 Å (As–O–Mn 132 to 135°)", "O5": "1 C at 1.22 Å and 1 Li at 1.91 Å"}, "shortest_distances_of_other_pairs_Å": {"Li–Mn": 2.77}, "lowest_mixture_of_other_formulas": [{"formula": "LiAsO3", "space_group": "R-3", "share_of_atoms": 0.455, "formation_energy_eV_per_atom": -1.805, "structure_is_from": "the Materials Project"}, {"formula": "CO2", "space_group": "Pa-3", "share_of_atoms": 0.273, "formation_energy_eV_per_atom": -1.463, "structure_is_from": "the Materials Project"}, {"formula": "MnO2", "space_group": "P4_2/mnm", "share_of_atoms": 0.273, "formation_energy_eV_per_atom": -1.836, "structure_is_from": "the Materials Project"}], "energy_above_that_mixture_meV_per_atom": 50}, "structure": {"cell": {"a": 5.192, "b": 6.316, "c": 8.543, "beta": 93.55}, "sites": [["Li", "2a", 0.2282, 0, 0.3093], ["Mn", "2a", 0.2084, 0.6936, 0.8287], ["C", "2a", 0.2807, 0.7102, 0.5588], ["As", "2a", 0.2783, 0.1898, 0.9292], ["O", "2a", 0.0528, 0.6926, 0.617], ["O", "2a", 0.1327, 0.1804, 0.1], ["O", "2a", 0.1885, 0.3954, 0.8137], ["O", "2a", 0.1972, 0.987, 0.8102], ["O", "2a", 0.3204, 0.7488, 0.4228], ["O", "2a", 0.3992, 0.6983, 0.0235], ["O", "2a", 0.4623, 0.6897, 0.6735]], "relaxed_in": "r²SCAN+U (U = 1.7 eV on Mn)", "before_relaxation": {"source": "a calculated one from the Alexandria database", "space_group": "P2_1", "cell": {"a": 5.35, "b": 6.411, "c": 8.813, "beta": 93.77}, "sites": [["Li", "2a", 0.2346, 0, 0.3133], ["Mn", "2a", 0.2085, 0.6805, 0.8324], ["C", "2a", 0.2725, 0.7038, 0.5633], ["As", "2a", 0.2779, 0.1772, 0.933], ["O", "2a", 0.0515, 0.6828, 0.6207], ["O", "2a", 0.1357, 0.1668, 0.1021], ["O", "2a", 0.1888, 0.3821, 0.816], ["O", "2a", 0.1928, 0.9756, 0.8135], ["O", "2a", 0.3073, 0.7467, 0.43], ["O", "2a", 0.4021, 0.6848, 0.0235], ["O", "2a", 0.4545, 0.6813, 0.6727]]}}, "notes_on_the_results": {"notes": ["Through its 5 O, Li shares a face with 1 Mn, and corners with 1 Mn, 3 C and 2 As. Through its 6 O, Mn shares a face with 1 Li, an edge with 1 C, and corners with 1 Li and 4 As. Through its 3 O, C shares an edge with 1 Mn, and corners with 3 Li. Through its 4 O, As shares corners with 2 Li and 4 Mn.", "The formation energy is relative to bcc Li, Mn's fitted energy, graphite, black As (not its usual form) and O₂'s fitted energy.", "No other structure of this formula was found to lie lower.", "In rougher runs, whose k-points may differ, another magnetic order lies only 0.2 meV per Mn above the one that is given, and has a gap in r²SCAN+U that is about 0.3 eV wider.", "Occupations of the d shells' natural orbitals, out of 1 for each spin, with U = 1.7 eV on Mn: Mn, majority 0.99 × 3, 0.54, 0.46 and minority 0.31, 0.30, 0.13, 0.12, 0.09.", "The band gap is direct, at Γ. The valence bands are as high at a point near k = (0.33, 0, 0.19), to within 0.01 eV. Here k is in the reciprocal axes of the conventional cell."]}, "run_times": {"relaxation_and_ground_state": ["The learned potential PET-OMat, first guess at the structure, which DFT may not use (22 atoms): 8 s on 4 vCPUs (Intel Xeon).", "r²SCAN+U single point, 5 runs (22 atoms): from 21 s (24 k-points, light settings) to 50 s (36 k-points, spin-polarised) on 4 vCPUs (Intel Xeon), summing to 2.8 min.", "r²SCAN+U single point, 11 runs (spin-polarised): from 8 s (22 atoms, 24 k-points, light settings) to 40 s (22 atoms, 126 k-points) on 16 vCPUs (Intel Xeon), summing to 3.3 min.", "r²SCAN+U relaxation (22 atoms, 36 k-points, spin-polarised, 7 steps): 32 s on 16 vCPUs (Intel Xeon).", "r²SCAN+U single point with band energies, 2 runs (22 atoms, 126 k-points, spin-polarised): 52 s (bands at 54 k-points) and 73 s (bands at 147 k-points) on 16 vCPUs (Intel Xeon).", "Together these used 1.8 vCPU-hours."]}}